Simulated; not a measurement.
{"formula": "Mn3RhSe6", "space_group": "R3", "property": "orbital make-up of the electronic states", "method": {"name": "r²SCAN, with Löwdin's projections of the states", "program": "our DFT code", "known_error": "In our tests on 61 crystals, our DFT code and VASP agreed within 0.05 eV on a centre and 1 point on a share nine times in ten, but another choice of orbitals often changes a share by 10 to 60% of itself, and typically moves a centre by 0.1 eV, or by 0.3 for an early metal's d and 0.7 for a metal's p."}, "notes": ["Our DFT code projects the states on free atoms' orbitals, made orthogonal by Löwdin's method, and our own script averages over energy, so counts and shares are approximate.", "A shell's centre is the mean energy of the middle 80% of its filled states, over all its element's atoms, and its marks are the means around their 10% and 90% points. Its count includes its share of the bonds, so a formally empty shell has one too.", "Energies are from the Fermi level, and states are counted down to −12 eV, or −17 for Se 4p. A shell may have gaps between its marks, so its centre is a mean and needn't be a level. Weight in a distant band can pull a mark far out, and the centre too.", "Densities of states are of both spins, and are converged to about 5%, except beside narrow peaks and in dips. Those at the Fermi level are averaged over about 0.1 eV, so beside a steep edge they take in its tail.", "The rest of the states lies in shells that aren't named, such as most elements' outer s, or in no orbital, as between the atoms. Most metals' empty p shells aren't projected on, so their neighbours' counts and shares take in part of that weight.", "These states are calculated without spin–orbit coupling, which would split Se 4p.", "The remaining notes are on the crystal's structure and ground state.", "Without a U, r²SCAN can turn an insulating sulfide or selenide with moments into a metal, as r²SCAN did GaV₄S₈ in our tests, though most such metals had no gap in HSE06 either.", "r²SCAN can give a metal moments that are too large, or that the real one lacks, and can choose the wrong order."], "caution": "The crystal's structure or ground state is in some doubt; see the notes after the results.", "structure": {"cell": {"a": 6.446, "c": 17.123}, "sites": [["Mn", "3a", 0, 0, 0], ["Mn", "3a", 0, 0, 0.191], ["Mn", "3a", 0, 0, 0.4947], ["Rh", "3a", 0, 0, 0.6854], ["Se", "9b", 0.0074, 0.698, 0.5933], ["Se", "9b", 0.0236, 0.3475, 0.7579]], "relaxed_in": "r²SCAN", "starting_structure": "a calculated one from the Alexandria database"}, "values": {"filled_shells": {"Mn 3d": {"electrons_per_atom": 5.3, "centre_eV": -3.63, "lower_mark_eV": -5.0, "upper_mark_eV": -1.8}, "Rh 4d": {"electrons_per_atom": 7.9, "centre_eV": -2.86, "lower_mark_eV": -5.1, "upper_mark_eV": -1.1}, "Se 4p": {"electrons_per_atom": 4.6, "centre_eV": -3.4, "lower_mark_eV": -5.7, "upper_mark_eV": -1.0}}, "states_at_the_fermi_level_per_eV_per_atom": 0.26, "mean_states_per_eV_per_atom_in_ranges_from_the_fermi_level": {"−1.5 to 0 eV": 0.53, "−0.3 to 0 eV": 0.27, "0 to 0.3 eV": 0.32, "0 to 1.5 eV": 0.49}, "shares_at_the_fermi_level_percent": {"Se 4p": 67, "Mn 3d": 20, "Rh 4d": 8, "the rest": 5}, "states_at_the_fermi_level_per_eV_per_atom_of_its_element": {"Mn 3d": 0.17, "Rh 4d": 0.22, "Se 4p": 0.3}}, "ground_state": {"method": "r²SCAN", "program": "our DFT code", "energy_above_hull_meV_per_atom": 69, "magnetic_order": "ferromagnetic"}, "notes_on_the_results": {"notes": ["Within 1.5 eV of the Fermi level the density of states, per eV and atom and averaged over about 0.1 eV, is highest (1.03) at the upper end of that range. Within 1.5 eV of the Fermi level it is lowest (0.21) at +1.15 eV.", "The remaining notes are on the crystal's structure and ground state.", "The Mn ions lie on a symmetry axis and, by a rough count from the net moment, may have their d level partly filled, and no run started from a Jahn–Teller distortion that alternates from ion to ion. So r²SCAN could have missed a gap that needs such a distortion, or an order of the orbitals or charges."]}, "run_times": {"this_property": ["Our DFT code, r²SCAN single point with density of states (10 atoms, 7×7×7 k-mesh, 13×13×13 k-mesh for the density of states, spin-polarised): 2.8 min on 16 vCPUs (AMD EPYC)."]}}